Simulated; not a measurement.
{"title": "HF splitting its H–F bond, from starts over Zr and O, on hydroxylated monoclinic ZrO₂(001), with 7.5 bridging OH per nm²", "sort": "an etchant's dissociation", "process": "chemical etching, by neutral molecules or atoms in a vacuum, with no ions, light or solvent", "equation": "the surface + HF(g) → F (on 1 Zr) + H (on 1 O)", "notation": "A star marks an atom that is bound to the rest of the solid, a dot a dangling bond, and (g) one molecule or atom in the gas.", "surface": "hydroxylated monoclinic ZrO₂(001), with 7.5 bridging OH per nm².", "molecules": ["HF, hydrogen fluoride"], "series": [{"series": "A molecule parts over two of the surface's atoms (the proton's relay: none; the surface: hydroxylated monoclinic ZrO₂(001), with 7.5 bridging OH per nm²; the atoms to which its halves are drawn: Zr and O)", "what_changes": "the etchant", "here": "HF"}, {"series": "A molecule parts over two of the surface's atoms (the etchant: HF; the proton's relay: none; the atoms to which its halves are drawn: a cation and O)", "what_changes": "the surface and its site", "here": "hydroxylated monoclinic ZrO₂(001), with 7.5 bridging OH per nm²; Zr and O"}], "method": {"slab": "The slab was cut from the bulk crystal, with 4 trilayers, of which the lowest is held. Water was split on it, at places that were sought with the learned potential PET-MAD and ranked in r²SCAN+rVV10. Its back has the same ending, which is held too. For this record DFT relaxed all but the 36 held atoms of the slab's 120 (Zr₃₂H₁₆O₇₂), in a periodic cell of 10.26 by 10.46 Å at 90° (1.07 nm²) that is 27.5 Å high. The cell's sides and the held atoms' places were set beforehand, with our DFT code, another plane-wave PAW code.", "dft": "Plane-wave PAW DFT in VASP 6.6.1, with a cutoff of 500 eV, the Γ point alone, Gaussian smearing of 0.01 eV and a dipole correction. Each gas is one molecule in a box, at the same cutoff. The PAW datasets are VASP's F_GW_new, H_GW, O_GW_new and Zr_sv_GW, whose projectors are applied in real space on slabs. Structures were converged on r²SCAN+rVV10's own forces, to 0.03 eV/Å unless a doubt says otherwise, by our optimiser, in which a learned potential only chooses the next point. Each energy is then a single point from a fresh start, with its total moment held at a whole number. Where a closed shell on a slab had orbitals that polarise easily, or a narrow gap, a start with opposed moments was tried too, and a triplet if that won, if the gap was narrow or, in r²SCAN+rVV10, if one atom had filled and empty levels close together. A molecule with a small gap was tried at other total moments. Other methods began from r²SCAN+rVV10's moments, and on a slab kept an open shell's total. The lowest state is given, and that search can miss a lower one. The values in HSE06-D3(BJ), rev-vdW-DF2 and RPBE are such single points on r²SCAN+rVV10's structures, and not those methods' own minima or saddles. RPBE has no dispersion term, so can put a state that dispersion binds, as it does a large adsorbed molecule, far too high. Short launches in RPBE start each run, seed its spins, and print the charges of r²SCAN+rVV10's orbitals, which they then hold still. Their energies and forces, of which VASP can warn, aren't used. HSE06's exact exchange is on VASP's coarser grid (PRECFOCK = Fast), which by an estimate puts about 1% of such cases off by 0.02 to 0.05 eV, or over 10% of a small value.", "search": "Paths were searched with the potential PET-MAD (PET-MAD-S 1.6, learned from r²SCAN without spin), with D3(BJ) added. From 4 choices of reacting atoms it relaxed 185 poses with the bonds half made, tried to climb from 17 of them to saddles, and drove the bonds from 16 other starts, and found 21 paths, repeats included. The choices were of these sorts: over two bonded atoms; over two atoms that aren't bonded. One of the lowest paths was then tried in DFT. A lower path, or another reaction altogether, may exist. Any barrier between the gas and the path's start wasn't searched for in DFT. Beside those counts, a second search from 29 new starts, with another learned potential, offered DFT two further paths.", "zero_point_terms": "They are harmonic, from the vibrations of 12 atoms at and around the reacting bonds, with all the others held. DFT's are from central differences of 0.03 Å, which soften the turning of an X–H, so that a free H₂'s or HF's reads up to about 200i cm⁻¹. "}, "known_errors": ["This sort of step hasn't been checked against measurements. Where 17 saddles from the same search were set against experiments, mostly for small molecules on silicon and metals, r²SCAN+rVV10's energy from the gas was off by 0.38 eV on average (70% of their mean size), and too low in 16. These checks, and any counts of repeated searches, are from calculations in our DFT code, another code. The quickest 26 of 28 steps that were searched afresh in both codes had the same sort of outcome, though in one a search found only a part of the path. Their r²SCAN+rVV10 barriers and other energies differed by a mean 0.018 eV (under 2%), and by at most 0.05 eV but for two reaction energies (0.13 and 0.28 eV), whose searches probably found different products. The other 2 weren't compared.", "In a random 44 steps with a whole barrier, a harder search from another seed moved that by a mean 0.04 eV (3%), and lowered no highest saddle by over 0.05 eV, but in two it found only a barrier 0.3 or 0.5 eV (5 or 48%) higher. Of eight with a partial or stray path, it lowered one by 1.05 eV (75% of those barriers' mean). Of 11 with no barrier, it gave a saddle in one. ", "Energies are electronic ones, extrapolated to no smearing, with no zero-point, thermal or entropy terms and no spin–orbit coupling. They hold for this slab and coverage, and the slab's size wasn't varied for this case."], "reacting_bonds": {"mechanism_searched": "The molecule's F is drawn towards Zr, but may end elsewhere. Its H is drawn towards O, but may end elsewhere.", "site_and_mechanism": "over two bonded atoms", "bonds_to_break": ["F121–H122"], "pairs_that_the_search_drew_together": ["Zr97–F121", "O105–H122"]}, "outcome": "No barrier was found along this path. DFT followed it downhill to the reacted state. It starts 0.26 eV below the reactants apart, with the gas's nearest atom 2.4 Å from one of the surface's. The gas can also stay whole, as the adsorbed complex, and the barrier from that is unknown.", "values": [{"quantity": "barrier from the path's start to its end", "definition": "No saddle was found, in r²SCAN+rVV10. The other methods didn't test that.", "eV": {"r²SCAN+rVV10": 0.0}}, {"quantity": "adsorption energy", "definition": "The energy of the adsorbed complex less that of the reactants apart. It's negative where the gas binds, before it reacts. Only places near the reacting sites were searched.", "eV": {"r²SCAN+rVV10": -0.71, "HSE06-D3(BJ)": -0.67, "rev-vdW-DF2": -0.63, "RPBE": -0.29}, "agreement": "The slab's 3 methods with dispersion agree on the sign, and span 0.08 eV, or 11% of r²SCAN+rVV10's value. RPBE, without dispersion, has the same sign as r²SCAN+rVV10.", "zero_point_term_to_add_eV": {"r²SCAN+rVV10": 0.04}}, {"quantity": "reaction energy", "definition": "The energy of the path's end less that of the reactants apart. It's negative where the step releases energy. The product is the minimum in which this path ends, and may not be the lowest.", "eV": {"r²SCAN+rVV10": -1.57, "HSE06-D3(BJ)": -1.45, "rev-vdW-DF2": -1.37, "RPBE": -0.85}, "agreement": "The slab's 3 methods with dispersion agree on the sign, and span 0.20 eV, or 13% of r²SCAN+rVV10's value. RPBE, without dispersion, has the same sign as r²SCAN+rVV10.", "zero_point_term_to_add_eV": {"r²SCAN+rVV10": 0.1}}], "notes": ["A separate search over sites and conformers found no product of this equation alone that lies more than 0.05 eV below this path's."], "states": {"about": "All of these are r²SCAN+rVV10's, unless a key names another method. An atom's number is its place in the cell, and a bonded neighbour is any atom within about 1.3 times the sum of the covalent radii, which at a saddle can be a mere contact. Energies count from the surface before the step, with any arriving gas far away. Stiff vibrations are the harmonic ones above 1300 cm⁻¹, of the atoms around the reacting bonds alone. A slab's gap and edges are those of the whole thin slab at its k-points, surface states and underside included, so they aren't the material's own. Where a molecule has no bound empty level, its LUMO is a state of its box. The dipole is the whole cell's, and is positive where its positive end is on top. Bader's charges are from VASP's smooth valence density, in basins that critic2 found, and in tests lay up to 0.23 e from those of our DFT code (about 6% of Si's, and 10% of H's). ", "in_order": [{"state": "the surface before the step", "is": "a minimum", "stiff_vibrations_per_cm": [3535, 3810], "bonded_neighbours_Å": {"Zr97": "O105 1.96, O92 2.07, O86 2.09, O114 2.16, O102 2.17, O81 2.22", "O105": "Zr97 1.96, Zr93 2.02"}, "bader_charges_e": {"Zr97": 2.64, "O105": -1.24}, "gap_eV": {"r²SCAN+rVV10": 4.39, "HSE06-D3(BJ)": 5.52}, "band_edges_from_the_vacuum_eV": {"r²SCAN+rVV10": {"highest_filled": -7.1, "lowest_empty": -2.71}, "HSE06-D3(BJ)": {"highest_filled": -7.86, "lowest_empty": -2.35}}, "dipole_e_Å": -0.02}, {"state": "the arriving gas", "is": "a molecule of HF", "lengths_Å": {"F121–H122": 0.92}, "stiff_vibrations_per_cm": [4055], "bonded_neighbours_Å": {"F121": "H122 0.92", "H122": "F121 0.92"}, "bader_charges_e": {"F121": -0.77, "H122": 0.77}, "homo_lumo_gap_eV": {"r²SCAN+rVV10": 9.72, "HSE06-D3(BJ)": 10.73}}, {"state": "the adsorbed complex", "is": "a minimum off the path, the lowest that was found with the gas whole, which may lie at another site", "energy_eV": -0.71, "lengths_Å": {"F121–H122": 1.05, "H122–O105": 1.31, "F121–H110": 1.63}, "stiff_vibrations_per_cm": [1821, 3486, 3813], "bonded_neighbours_Å": {"O105": "Zr97 2.00, Zr93 2.08", "H110": "O103 0.99", "F121": "H122 1.05", "H122": "F121 1.05"}, "bader_charges_e": {"O105": -1.29, "H110": 0.68, "F121": -0.8, "H122": 0.72, "sum over the atoms from the gas": -0.08}, "gap_eV": {"r²SCAN+rVV10": 4.36, "HSE06-D3(BJ)": 5.49}, "dipole_e_Å": -0.18}, {"state": "the path's start", "is": "no minimum, but the point from which DFT's free relaxation began, as the potential's search placed it", "energy_eV": -0.26, "lengths_Å": {"F121–H122": 0.93, "Zr97–F121": 4.24, "O105–H122": 2.4}}, {"state": "the path's end", "is": "a minimum", "energy_eV": -1.57, "lengths_Å": {"F121–H122": 2.11, "Zr97–F121": 2.0, "O105–H122": 0.97}, "stiff_vibrations_per_cm": [3624, 3748, 3827], "bonded_neighbours_Å": {"Zr97": "F121 2.00, O92 2.07, O102 2.14, O114 2.18, O86 2.18, O105 2.21, O81 2.27", "O105": "H122 0.97, Zr93 2.16, Zr97 2.21", "F121": "Zr97 2.00", "H122": "O105 0.97"}, "bader_charges_e": {"Zr97": 2.73, "O105": -1.33, "F121": -0.76, "H122": 0.66, "sum over the atoms from the gas": -0.1}, "gap_eV": {"r²SCAN+rVV10": 4.36, "HSE06-D3(BJ)": 5.48}, "dipole_e_Å": -0.05}]}, "structures": {"about": "Positions in Å of the reacting groups and the atoms that hold them, with the vacuum along +z. The minima and saddles are r²SCAN+rVV10's. The slab is periodic in its plane, so two bonded atoms may be printed a cell apart.", "the path's start": "O81 2.77 6.53 14.25; O86 3.22 3.98 14.52; O92 5.08 7.00 15.34; Zr93 1.73 8.01 15.63; Zr97 3.81 5.45 15.88; O102 5.64 4.42 16.43; O105 2.46 6.53 16.84; O114 2.96 3.91 17.12; F121 3.15 6.31 19.98; H122 2.70 6.11 19.19", "the path's end": "O81 2.74 6.54 14.35; O86 3.26 4.00 14.56; O92 5.09 6.99 15.27; Zr93 1.64 8.09 15.53; Zr97 3.87 5.49 16.02; O102 5.66 4.36 16.31; O105 2.09 6.46 16.88; O114 2.90 3.87 17.10; F121 4.44 6.23 17.80; H122 2.37 6.65 17.78"}, "run_times": ["search for the step's paths with the learned potential PET-MAD and D3(BJ) (122 atoms): 1,496 s on 16 vCPUs (Intel Xeon).", "starts for a second search with the learned potential PET-MAD and D3(BJ) (122 atoms): 217 s on 8 vCPUs (AMD EPYC).", "searches for saddles and their ends with a learned potential, and not DFT (122 atoms): 18 s on one shared H100.", "single points on a second search's paths with the learned potential PET-MAD and D3(BJ) (122 atoms): 179 s on 4 vCPUs (AMD EPYC).", "r²SCAN+rVV10 relaxation in VASP, with the learned potential PET-MAD choosing the steps, 6 runs (120 to 122 atoms): 291 to 1,473 s each on 32 vCPUs (AMD EPYC, Intel Xeon).", "r²SCAN+rVV10 single point in VASP, after a rough start in RPBE, 8 runs (120 to 122 atoms): 248 to 362 s each on 32 vCPUs (AMD EPYC, Intel Xeon).", "r²SCAN+rVV10 relaxation of a molecule in VASP, with the learned potential PET-MAD choosing the steps (2 atoms): 112 s on 8 vCPUs (AMD EPYC).", "r²SCAN+rVV10 single point of a molecule in VASP, after a rough start in RPBE (2 atoms): 94 s on 8 vCPUs (AMD EPYC).", "r²SCAN+rVV10 search for saddles and their ends in VASP, with the learned potential PET-MAD choosing the steps (122 atoms): 1,793 s on 32 vCPUs (AMD EPYC).", "search for the lowest product with the learned potential PET-MAD and D3(BJ) (122 atoms): 337 s on 16 vCPUs (AMD EPYC).", "rev-vdW-DF2 single point of a molecule in VASP, after a rough start in RPBE (2 atoms): 34 s on 8 vCPUs (AMD EPYC).", "RPBE single point of a molecule in VASP, after a rough start in RPBE (2 atoms): 20 s on 8 vCPUs (AMD EPYC).", "HSE06-D3(BJ) single point of a molecule in VASP, after a rough start in RPBE (2 atoms): 30 s on 8 vCPUs (AMD EPYC).", "rev-vdW-DF2 single point in VASP, after a rough start in RPBE, 3 runs (120 to 122 atoms): 241 to 345 s each on 16 vCPUs (AMD EPYC, Intel Xeon).", "RPBE single point in VASP, after a rough start in RPBE, 3 runs (120 to 122 atoms): 170 to 324 s each on 16 vCPUs (AMD EPYC).", "HSE06-D3(BJ) single point in VASP, after a rough start in RPBE, 3 runs (120 to 122 atoms): 603 to 866 s each on 32 vCPUs (AMD EPYC, Intel Xeon).", "r²SCAN+rVV10 force constants by finite differences in VASP, 3 runs (120 to 122 atoms): 5,394 to 7,638 s each on 32 vCPUs (AMD EPYC).", "r²SCAN+rVV10 force constants by finite differences in VASP (2 atoms): 263 s on 8 vCPUs (AMD EPYC)."]}